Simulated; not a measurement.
{"material": "amorphous Al₆₀Mg₃₄Zr₆ oxide", "nominal_atomic_percent": {"Al": 25.42, "Mg": 14.41, "O": 57.63, "Zr": 2.54}, "how_its_cells_were_made": "The learned potential PET-MAD-S 1.6 cooled 6 melts of about 102 atoms (starting temperature 3200 to 3400 K) at 69 to 74 K/ps, with its pressure corrected to DFT's, to 45% of their starting temperature, and then to 300 K in a few ps. VASP, in r²SCAN+rVV10 without spin, then relaxed each glass's atoms and volume at 0 K. Springs kept the hot anions from pairing. So fast a quench leaves more disorder than a real glass has, and the composition may really crystallise or unmix.", "cell": "Number 3 of 6. One cell's values scatter about the glass's.", "atoms_in_the_cell": {"Al": 26, "Mg": 15, "O": 60, "Zr": 3}, "structure": {"method": "A learned potential's quench, last relaxed in r²SCAN+rVV10 by our DFT code.", "cubic_cell_side_angstrom": 10.438, "positions_angstrom": {"Al": [[4.3, 8.4, 0.35], [6.93, 8.9, 9.19], [2.01, 9.64, 8.13], [3.22, 4.28, 8.13], [4.9, 3.26, 3.52], [6.55, 3.54, 0.91], [9.94, 7.29, 7.85], [6.71, 0.88, 7.26], [5.78, 7.51, 3.87], [8.11, 6.36, 2.27], [4.54, 0.88, 1.66], [0.26, 9.71, 2.89], [9.7, 3.95, 3.68], [2.22, 3.44, 5.0], [3.64, 1.1, 7.09], [7.4, 3.47, 5.63], [9.22, 0.06, 8.24], [0.96, 4.44, 10.27], [2.15, 6.38, 6.67], [7.08, 0.92, 10.42], [2.16, 7.17, 9.51], [9.5, 2.14, 0.74], [5.78, 3.67, 8.31], [1.58, 0.86, 4.69], [10.17, 4.36, 6.57], [8.92, 1.36, 3.42]], "Mg": [[1.92, 0.01, 0.34], [10.04, 6.96, 4.68], [5.71, 0.27, 4.44], [8.6, 3.09, 8.65], [1.01, 1.93, 8.58], [9.37, 9.05, 0.36], [4.75, 8.76, 6.49], [8.93, 9.61, 5.26], [4.89, 6.17, 9.23], [4.71, 5.31, 5.57], [0.47, 7.06, 1.58], [3.71, 2.32, 9.87], [1.55, 2.41, 1.86], [8.53, 5.49, 10.25], [7.83, 9.38, 2.46]], "O": [[8.46, 4.78, 6.17], [7.02, 2.66, 7.23], [9.04, 7.14, 0.98], [7.6, 0.17, 3.98], [7.01, 3.77, 9.59], [4.47, 4.28, 9.52], [5.77, 5.28, 7.49], [3.03, 1.43, 1.09], [7.06, 7.65, 2.77], [3.72, 7.06, 5.92], [1.92, 9.78, 3.74], [4.38, 6.76, 3.19], [2.78, 4.57, 6.4], [0.77, 9.04, 1.25], [9.72, 3.84, 10.28], [0.51, 4.1, 4.97], [9.41, 0.26, 2.01], [1.93, 6.71, 2.8], [5.08, 3.99, 1.92], [1.14, 8.0, 8.2], [7.42, 5.03, 1.4], [5.27, 0.57, 6.34], [10.01, 2.73, 2.45], [8.26, 0.23, 6.79], [6.41, 8.27, 7.49], [1.37, 7.3, 5.33], [3.06, 9.74, 6.74], [4.32, 2.71, 7.75], [1.96, 2.22, 3.69], [0.45, 5.81, 7.21], [9.62, 8.51, 3.58], [6.36, 6.48, 5.12], [3.48, 4.27, 3.96], [1.95, 3.58, 9.1], [10.12, 2.94, 7.52], [9.33, 5.63, 3.35], [3.55, 6.75, 0.42], [4.96, 1.54, 3.23], [5.84, 3.7, 4.92], [1.87, 4.25, 1.33], [2.87, 8.87, 9.71], [8.44, 2.84, 4.36], [4.96, 8.93, 4.5], [7.43, 9.68, 0.51], [0.64, 1.56, 0.21], [9.08, 7.74, 6.28], [8.84, 8.87, 8.89], [2.36, 1.81, 6.03], [3.03, 6.16, 8.32], [8.57, 6.29, 8.51], [8.7, 1.27, 9.5], [5.5, 1.74, 0.37], [7.74, 2.16, 1.25], [0.89, 6.21, 10.24], [10.27, 0.55, 4.44], [6.42, 0.19, 8.85], [4.51, 9.58, 1.57], [5.69, 7.83, 9.9], [0.48, 0.1, 8.03], [2.8, 0.86, 8.73]], "Zr": [[3.37, 5.41, 2.04], [7.34, 6.59, 6.86], [2.87, 7.94, 4.18]]}}, "density": {"method": "The volume that VASP's r²SCAN+rVV10 gave after the learned potential's quench.", "known_error": "It was 4% from the measured density (root mean square) in 45 oxide glasses and dense films.", "g_per_cm3": 3.36}, "thermal_conductivity": {"method": "Calculated by the harmonic theory of Allen and Feldman, in r²SCAN+rVV10 without spin, by our plane-wave PAW DFT code. That relaxed the cell's atoms again at its volume, to 0.003 eV/Å, and found its force constants by perturbation theory, at 500 eV and Γ. They were interpolated to 4×4×4 wavevectors, with the long-ranged forces of the Born charges. A mode's diffusivity sums its couplings to the others by the heat flux, and we gave that sum's delta function a Gaussian's standard deviation of 1.4 meV, which is four spacings of the lower half of the modes. The modes have Bose–Einstein statistics, and the structure is frozen at every temperature. Anharmonicity, the long free paths of sound waves, any electrons' heat and a film's interfaces are left out.", "known_error": "It usually reads low, and it failed its check on films. For about 55 bulk oxide glasses at room temperature, it gave a median 0.8 of the measured value, and 0.65 to 1.1 for eight in ten. About a quarter of those were measured as diffusivities, which we multiplied by our own heat capacities. For 19 oxide and nitride films the median was 0.8 too, but that range was 0.5 to 1.6, and it predicted the changes between one laboratory's films no better than assuming none. In–Zn and In–Ga–Zn oxides read 0.45 to 0.75, and no oxide of Hf or Zr could be checked. Other temperatures are nearly unchecked, and the cold values can be much lower still, as Si₃N₄'s was at 100 K.", "cautions": ["Some of these results are doubtful; see the notes after them."], "at_300_k_w_per_m_k": 1.41, "along_x_y_and_z_at_300_k_w_per_m_k": [1.45, 1.48, 1.3], "by_temperature_w_per_m_k": {"100 K": 0.545, "150 K": 0.862, "200 K": 1.11, "250 K": 1.28, "300 K": 1.41, "400 K": 1.57, "500 K": 1.66, "600 K": 1.72}, "notes_on_the_results": {"cautions": ["In this cell, halving or doubling the Gaussian changes the value at 100 K by 12%."]}}, "dielectric_response": {"method": "Perturbation theory in r²SCAN+rVV10 by our DFT code, on a shifted 2×2×2 mesh, with the ions' part from the harmonic modes at Γ. One soft mode can dominate that part in a cell.", "known_error": "These weren't themselves checked against measurements. In 356 oxide cells both constants were a median 2% above those of a method in VASP, whose static constant erred by about 25% against measured oxides. That one was 1.6 to 1.8 times too high for five of nine films with much La or Zr, and only 0.4 to 0.6 of the four highest measured constants, those of Nb₂O₅, SrTa₂O₆, LaLuO₃ and a bismuth borate.", "electronic_dielectric_constant": 2.98, "static_dielectric_constant": 9.97, "mean_born_charges_e": {"Al": 2.73, "Mg": 2.02, "O": -1.92, "Zr": 4.59}}, "run_times": ["r²SCAN+rVV10 relaxation, perturbation theory with a field and Allen–Feldman sums in our DFT code (104 atoms): 383 s on 16 vCPUs (AMD EPYC)."]}